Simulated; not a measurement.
{"formula": "CaRh3Si7", "space_group": "R-3c", "property": "plasma frequency and Fermi velocity", "method": {"name": "r²SCAN", "program": "The DFT code and BoltzTraP2 26.3.1", "known_error": "In our tests on 28 metals, its plasma frequencies missed the measured ones by 13% in the median and were mostly too high, most of all in the magnets Fe and FeSn, at 1.7 and 2.6 times the measured."}, "notes": ["BoltzTraP2 interpolated the bands from 189 irreducible k-points. The sums over the Fermi surface are at 300 K, without spin–orbit coupling. The plasma frequency is Drude's, unscreened. All electrons are taken to have one mean free path λ, which isn't calculated. Correlations that make electrons heavier are left out."], "structure": {"cell": {"a": 7.593, "c": 19.893}, "sites": [["Ca", "6b", 0, 0, 0], ["Rh", "18e", 0.3205, 0, 0.25], ["Si", "6a", 0, 0, 0.25], ["Si", "36f", 0.0122, 0.2012, 0.1372]], "relaxed_in": "r²SCAN", "starting_structure": "a calculated one from the Alexandria database"}, "values": {"plasma_frequency_eV": 2.72, "rms_fermi_velocity_1e5_m_per_s": 4.27, "resistivity_times_mean_free_path_1e-16_ohm_m2": 29.6, "lowest_plasma_frequency_eV": 2.26, "highest_plasma_frequency_eV": 2.93, "resistivity_times_mean_free_path_along_best_axis_1e-16_ohm_m2": 25.7, "resistivity_times_mean_free_path_along_worst_axis_1e-16_ohm_m2": 42.9}, "ground_state": {"method": "r²SCAN", "program": "dft", "energy_above_hull_meV_per_atom": 15, "magnetic_order": "none"}, "notes_on_the_results": {"notes": ["The plasma frequency is 2.93 eV in the ab plane and 2.26 along c, with a root mean square of 2.72. On their own k-mesh, these sums have 0.23 states per eV and atom at the Fermi level.", "The resistivity times λ is 25.7 × 10⁻¹⁶ Ω m² in the ab plane and 42.9 along c, with a harmonic mean of 29.6."]}, "run_times": {"this_property": ["r²SCAN single point with band energies, 5 runs (22 atoms, 162 k-points): from 11 s (bands at 32 k-points) to 31 s (bands at 320 k-points) on 16 vCPUs (AMD EPYC), summing to 1.9 min.", "BoltzTraP2, band interpolation and Boltzmann transport, 3 runs (22 atoms, 6 bands): from 2 s (32 irreducible k-points) to 3 s (189 irreducible k-points) on 4 vCPUs (AMD EPYC), summing to 7 s.", "Together these used 31 vCPU-minutes."]}}